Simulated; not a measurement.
{"formula": "VN2F4", "space_group": "P2/m", "property": "band gap and magnetic moments under pressure", "method": {"name": "r²SCAN+U+rVV10 (U = 1 eV on V), from cells of slightly less and more volume with the shape and atoms relaxed, at 0 K", "program": "dft", "known_error": "In our tests of r²SCAN on nine mostly stiff crystals without moments, the gap's dE/d ln V was on average 1.0 eV from the measured one and its dE/dP 7 meV per GPa, though a soft crystal's error per GPa can be many times that, and those tests say nothing of a magnet's slopes."}, "notes": ["Its molecules, chains or layers are only weakly bound to one another, so the modulus, and any slope per GPa, is rough.", "The remaining notes are on the crystal's structure and ground state.", "In our tests on five chlorides and bromides, the gap in r²SCAN with a U was up to 1.5 eV too narrow. We have tested no fluoride, whose gap may be several eV too narrow.", "r²SCAN+U+rVV10 can choose the wrong magnetic order, or give one to a crystal that really has none.", "A U can give moments to a compound with one d electron that really has none, as it does the metal SrVO₃, and VO₂, whose ions really pair."], "caution": "Some of these results are doubtful; see the notes after them.", "values": {"gap_slope_with_pressure_meV_per_GPa": -38.3, "gap_slope_with_log_volume_eV": 0.41, "least_direct_gap_slope_with_log_volume_eV": 0.13, "log_moment_slope_with_log_volume": 0.02, "hydrostatic_bulk_modulus_GPa": 10.8}, "structure": {"cell": {"a": 4.605, "b": 3.039, "c": 7.483, "beta": 96.82}, "sites": [["V", "1a", 0, 0, 0], ["N", "2n", 0.3805, 0.5, 0.492], ["F", "2m", 0.3252, 0, 0.1423], ["F", "2n", 0.135, 0.5, 0.8704]], "relaxed_in": "r²SCAN+U+rVV10 (U = 1 eV on V)", "starting_structure": "a calculated one from the Alexandria database"}, "ground_state": {"method": "r²SCAN+U+rVV10", "program": "dft", "energy_above_hull_meV_per_atom": 39, "band_gap_eV": 2.22, "magnetic_order": "ferromagnetic", "kind_of_order_is_decided_in_this_method": false}, "notes_on_the_results": {"notes": ["With 2% less and more volume (steps of 0.02 in ln V), and the shape and atoms relaxed, in the same magnetic order, the pressure changes by +0.24 and −0.19 GPa, which is a bulk modulus of 10.8 GPa. Each 1% of volume changes a by 0.39%, b by 0.05% and c by 0.57%, and the angles too.", "The r²SCAN+U+rVV10 gap changes by −9 meV when squeezed and by +8 meV when stretched, so dE/d ln V is 0.41 eV and dE/dP is −38.3 meV per GPa.", "The least direct gap changes by −3 meV when squeezed and by +2 meV when stretched, so its dE/d ln V is 0.13 eV and its dE/dP is −11.9 meV per GPa.", "The integral of the spin density's size, which is 0.17 μB per atom, changes by −0.05% when squeezed and by +0.05% when stretched, so d ln m/d ln V is 0.02. The net moment doesn't change.", "A slope of under 1 eV in the volume is within the method's error, so even its sign is unsure.", "The remaining notes are on the crystal's structure and ground state.", "The crystal's relaxation began in space group P-1 with 7 atoms in the primitive cell, and ended within 0.03 Å of the higher symmetry of space group P2/m.", "The magnetic order is undecided, since the lowest states are too close to rank with confidence."]}, "run_times": {"this_property": ["r²SCAN+U+rVV10 relaxation in a fixed cell, 11 runs (7 atoms, 384 k-points, spin-polarised): from 13 s (1 step) to 46 s (5 steps) on 16 vCPUs (AMD EPYC), summing to 4.7 min.", "r²SCAN+U+rVV10 single point with band energies, 3 runs (7 atoms, 384 k-points, bands at 143 k-points, spin-polarised): 14 to 24 s each on 16 vCPUs (AMD EPYC), summing to 53 s.", "Together these used 90 vCPU-minutes."]}}